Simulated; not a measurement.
{"material": "amorphous Zr₃₉Hf₃₁La₃₀ oxide", "family": "amorphous high-κ oxides", "design": {"base": "Zr", "second": "La", "second_percent": 30, "third": "Hf", "third_percent": 31, "fourth": null, "fourth_percent": 0, "nitrogen": 0}, "nominal_atomic_percent": {"Hf": 10.88, "La": 10.53, "O": 64.91, "Zr": 13.68}, "method": "One cell of this glass, which learned potentials quenched from the melt and DFT then relaxed. One cell's values scatter about the glass's. Springs kept the hot anions from pairing. So fast a quench leaves more disorder than a real glass has, and the composition may really crystallise or unmix. VASP then calculated the cells in r²SCAN+rVV10 at one k-point, without spin. A cell counts as relaxed if no force is over 0.15 eV/Å. A learned potential proposes how the ions follow a strain or a field, and directions in which it slides are pinned. That can leave one cell's modulus a fifth too high. The moduli are Voigt's averages, an upper bound. Neighbours are counted within 1.32 times the cation's usual distance to its three nearest anions, and their means are over the cations. The mean bond length averages each kind of bond's median. The formation energy is from the elements' crystals and molecules, whose runs had their own cutoff and k-meshes, with no correction. The electrons' responses are plain r²SCAN's. The spectrum is of independent electrons on a finer mesh, with the empty bands raised by HSE06's shift. Tauc's line is fitted where α is 30,000 to 200,000 per cm, and no gap is given where it ends well below the cells' lowest transitions. The index is at 633 nm, from ε∞ in a finite field, with that spectrum's dispersion.", "check_against_measurements": {"summary": "Against measurements on dense films and bulk glasses of oxides and oxynitrides, this method's mean error, and its root-mean-square error in a change, were: density 1% low and 5% (45 cases); Young's modulus 18% low and 21% (29 cases); index 1% high and 3% (34 cases); dielectric constant κ 3% low and 37% (76 cases); Tauc gap 13% low and 23% (31 cases, and 1 with no value). Over amorphous materials of all sorts, they were 1% high and 2% for 50 bond lengths, and 1% high and 13% for 53 coordination numbers. No formation energy or thermal conductivity was compared.", "properties": {"density": {"bar": "met", "least_change_taken_as_resolved": "12%"}, "Young's modulus": {"bar": "missed, with an error in a change of 21% (23% among films), against a bar of 11% and 64% for predicting no change", "least_change_taken_as_resolved": "26%"}, "refractive index": {"bar": "missed, with an error in a change of 4.1% among films, against a bar of 3.5% and 19% for predicting no change", "least_change_taken_as_resolved": "7%"}, "dielectric constant κ": {"bar": "missed, with an error in a change of 37% (45% among films), against a bar of 15% and 90% for predicting no change", "least_change_taken_as_resolved": "57%"}, "Tauc gap": {"bar": "missed, with an error in a change of 23%, against a bar of 9% and 39% for predicting no change", "least_change_taken_as_resolved": "26%"}, "mean bond length": {"bar": "missed, with an error in a change of 2.7% among films, against a bar of 2% and 22% for predicting no change", "least_change_taken_as_resolved": "4%"}, "mean coordination number": {"bar": "missed, with an error in a change of 13% (15% among films), against a bar of 10% and 69% for predicting no change", "least_change_taken_as_resolved": "17%"}}}, "known_limit": "In the comparison with measurements, five of nine films with much La or Zr had a calculated κ of 1.6 to 1.8 times the measured one, though two of LaLuO₃ had a third too little. So a rise in κ that comes from adding either may not be real.", "atoms_in_the_cell": {"Hf": 11, "La": 10, "O": 65, "Zr": 14}, "density_g_per_cm3": 6.779, "youngs_modulus_gpa": 109.029, "mean_coordination": 6.4, "mean_bond_length_angstrom": 2.235, "formation_energy_ev_per_atom": -3.728, "static_dielectric_constant": 26.187, "refractive_index": 2.093, "tauc_gap_ev": 5.316, "bulk_modulus_gpa": 101.43, "shear_modulus_gpa": 41.273, "electronic_dielectric_constant": 4.245, "hse06_gap_between_levels_at_gamma_ev": 5.104, "failures": [], "structure_from_the_learned_potential": {"cubic_cell_side_angstrom": 11.171, "positions_angstrom": {"Hf": [[9.203, 5.439, 9.46], [2.614, 1.63, 7.297], [7.421, 1.682, 9.527], [10.799, 8.902, 4.541], [6.519, 0.868, 3.248], [10.166, 2.915, 7.806], [6.833, 4.466, 0.195], [7.554, 8.936, 3.863], [5.72, 2.237, 6.108], [1.651, 9.634, 7.69], [0.551, 4.973, 3.353]], "La": [[9.646, 7.201, 1.392], [7.41, 6.469, 6.432], [5.493, 10.154, 8.001], [4.925, 9.504, 1.176], [8.66, 0.174, 6.306], [3.868, 7.176, 5.879], [10.063, 2.649, 0.875], [8.716, 3.647, 3.897], [1.219, 10.746, 11.112], [0.291, 6.059, 6.676]], "O": [[8.02, 9.9, 8.151], [8.975, 9.196, 11.119], [2.696, 9.375, 1.179], [5.532, 7.769, 7.557], [3.36, 2.728, 9.098], [9.098, 1.42, 8.377], [4.692, 5.362, 4.666], [2.006, 5.5, 5.225], [10.745, 0.224, 1.349], [7.907, 3.694, 1.612], [9.415, 9.223, 2.856], [4.263, 0.684, 6.305], [0.482, 8.447, 6.403], [0.756, 7.834, 0.759], [0.957, 1.973, 10.976], [8.441, 0.974, 11.051], [2.1, 0.816, 3.574], [9.45, 4.775, 7.482], [6.609, 1.184, 7.57], [3.867, 5.757, 7.849], [5.794, 0.399, 9.974], [4.526, 10.984, 3.377], [0.902, 2.465, 8.085], [7.256, 2.042, 4.881], [10.507, 10.892, 4.78], [5.369, 5.175, 1.538], [10.388, 5.0, 1.929], [3.394, 6.647, 11.017], [1.577, 0.117, 6.274], [10.059, 2.195, 5.918], [6.965, 10.26, 2.252], [8.585, 7.101, 8.354], [5.129, 8.925, 10.039], [1.803, 9.23, 4.075], [8.432, 1.21, 2.654], [2.572, 3.604, 2.974], [5.491, 1.572, 1.604], [3.966, 3.21, 6.722], [0.144, 7.262, 3.421], [10.481, 6.927, 10.016], [7.412, 5.473, 4.285], [4.191, 7.701, 2.772], [1.231, 5.384, 8.696], [8.081, 3.648, 9.817], [1.781, 2.629, 5.607], [4.716, 2.396, 4.162], [2.678, 0.019, 8.727], [5.784, 3.007, 10.135], [11.17, 9.725, 8.942], [6.367, 3.982, 7.103], [8.13, 5.961, 11.082], [2.417, 8.058, 8.841], [11.053, 2.853, 3.259], [8.937, 8.356, 5.302], [3.531, 3.129, 0.639], [3.294, 0.519, 0.741], [2.181, 5.98, 2.517], [5.7, 5.585, 9.753], [3.384, 9.356, 6.459], [6.972, 10.616, 4.836], [10.461, 5.047, 4.871], [10.55, 3.834, 9.796], [7.203, 7.582, 2.335], [6.126, 7.779, 4.823], [1.529, 4.959, 0.103]], "Zr": [[2.062, 8.003, 2.431], [5.891, 6.342, 3.218], [4.914, 4.189, 8.439], [3.316, 5.05, 1.197], [4.336, 1.597, 10.62], [4.535, 7.194, 9.321], [3.144, 10.664, 4.805], [0.419, 1.471, 4.615], [3.27, 3.939, 4.858], [1.447, 3.508, 9.863], [3.579, 1.775, 2.425], [8.883, 10.767, 1.386], [9.319, 8.841, 9.204], [1.381, 6.793, 10.233]]}}, "structure_relaxed_by_dft": {"cubic_cell_side_angstrom": 11.157, "positions_angstrom": {"Hf": [[9.187, 5.427, 9.454], [2.614, 1.628, 7.287], [7.413, 1.668, 9.521], [10.781, 8.885, 4.532], [6.507, 0.882, 3.236], [10.157, 2.911, 7.809], [6.815, 4.455, 0.203], [7.538, 8.928, 3.868], [5.716, 2.235, 6.096], [1.66, 9.629, 7.674], [0.547, 4.971, 3.35]], "La": [[9.62, 7.189, 1.393], [7.394, 6.462, 6.428], [5.495, 10.13, 7.992], [4.932, 9.473, 1.159], [8.643, 0.187, 6.297], [3.856, 7.18, 5.845], [10.052, 2.65, 0.87], [8.71, 3.64, 3.904], [1.205, 10.722, 11.089], [0.263, 6.062, 6.667]], "O": [[8.022, 9.896, 8.142], [8.976, 9.202, 11.108], [2.701, 9.357, 1.167], [5.53, 7.76, 7.538], [3.365, 2.717, 9.077], [9.087, 1.414, 8.372], [4.695, 5.349, 4.666], [1.995, 5.495, 5.209], [10.743, 0.226, 1.382], [7.894, 3.699, 1.626], [9.405, 9.216, 2.868], [4.255, 0.689, 6.278], [0.478, 8.435, 6.399], [0.748, 7.837, 0.757], [0.95, 1.948, 10.935], [8.441, 0.982, 11.05], [2.105, 0.822, 3.571], [9.422, 4.759, 7.473], [6.591, 1.192, 7.569], [3.872, 5.743, 7.827], [5.8, 0.383, 9.969], [4.528, 10.983, 3.355], [0.913, 2.474, 8.064], [7.259, 2.032, 4.878], [10.493, 10.874, 4.788], [5.355, 5.179, 1.533], [10.377, 5.0, 1.912], [3.389, 6.638, 11.007], [1.573, 0.113, 6.266], [10.059, 2.196, 5.912], [6.956, 10.258, 2.252], [8.591, 7.089, 8.335], [5.12, 8.901, 10.026], [1.786, 9.228, 4.07], [8.425, 1.223, 2.653], [2.587, 3.61, 2.96], [5.486, 1.588, 1.58], [3.967, 3.202, 6.716], [0.137, 7.242, 3.425], [10.458, 6.915, 10.017], [7.408, 5.471, 4.269], [4.171, 7.687, 2.8], [1.22, 5.372, 8.687], [8.072, 3.639, 9.815], [1.795, 2.613, 5.593], [4.722, 2.387, 4.152], [2.687, 0.012, 8.718], [5.782, 2.991, 10.13], [0.021, 9.705, 8.944], [6.364, 3.985, 7.083], [8.105, 5.955, 11.071], [2.417, 8.047, 8.829], [11.05, 2.864, 3.258], [8.92, 8.341, 5.308], [3.499, 3.12, 0.611], [3.287, 0.507, 0.749], [2.159, 5.974, 2.503], [5.682, 5.571, 9.755], [3.381, 9.35, 6.445], [6.949, 10.607, 4.835], [10.433, 5.047, 4.872], [10.542, 3.822, 9.778], [7.178, 7.591, 2.326], [6.11, 7.775, 4.812], [1.521, 4.957, 0.101]], "Zr": [[2.063, 7.998, 2.431], [5.882, 6.33, 3.212], [4.912, 4.174, 8.433], [3.302, 5.032, 1.201], [4.332, 1.576, 10.611], [4.51, 7.175, 9.298], [3.149, 10.656, 4.789], [0.411, 1.459, 4.611], [3.266, 3.932, 4.857], [1.461, 3.501, 9.848], [3.571, 1.769, 2.411], [8.88, 10.758, 1.394], [9.323, 8.828, 9.195], [1.373, 6.789, 10.228]]}}, "run_times": ["melt and quench on the learned potential PET-MAD-S 1.6 (with VASP's single points, to correct its pressure), 6 runs (97 to 102 atoms): 5,478 to 17,186 s each on 4 vCPUs (AMD EPYC, Intel Xeon).", "r²SCAN+rVV10 relaxation in VASP, 6 runs (97 to 102 atoms): 430 to 1,574 s each on 16 vCPUs (AMD EPYC, Intel Xeon).", "r²SCAN response to a field in VASP, 4 runs (97 to 102 atoms): 2,473 to 4,144 s each on 16 vCPUs (AMD EPYC).", "r²SCAN+rVV10 force constants in VASP, 4 runs (97 to 102 atoms): 891 to 1,484 s each on 16 vCPUs (AMD EPYC, Intel Xeon).", "r²SCAN+rVV10 elastic constants in VASP, 6 runs (97 to 102 atoms): 1,375 to 2,699 s each on 16 vCPUs (AMD EPYC, Intel Xeon).", "HSE06 levels in VASP, 4 runs (97 to 102 atoms): 294 to 452 s each on 16 vCPUs (AMD EPYC, Intel Xeon).", "r²SCAN optical spectrum in VASP, 4 runs (97 to 102 atoms): 981 to 1,439 s each on 16 vCPUs (AMD EPYC)."]}